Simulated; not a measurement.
{"material": "Aea2 Si₂CN₄(100) on Fm-3m Al(111)", "what": "A dielectric film's permittivity, and the inverse capacitance of its ideal interface, calculated in r²SCAN+rVV10", "check_against_measurements": "The interface capacitance from this method failed its check against measurements, so it is only an ideal, abrupt interface's and shouldn't be taken for a real device's. On six measured capacitors it did worse than guessing, being about 60 m²/F too low for two of amorphous Al₂O₃, for which sapphire stood in, and from 7 too low to 9 too high for the others. The permittivities were far better than guessing, but also missed the bars that were set beforehand: the static one through a few crystals with soft modes, and the electronic one narrowly.", "cell": {"method": "Both lattices are from r²SCAN+rVV10 in VASP, and the electrode is strained to fit the film. This is the pair's smallest fit, whose faces needn't be those that would grow. The learned potential PET-MAD, with D3's dispersion, relaxed 32 placings and chose the endings and how the two lie. r²SCAN+rVV10 in our DFT code then relaxed the stack to 0.01 eV/Å, within any symmetry that it nearly had, and with the electrode's last 3 Å held where that potential left it. The DFT runs have no spin. It wasn't searched for unstable modes, and nothing tests whether the two would react.", "film": {"bulk_lattice_lengths_A": [5.447, 13.937, 4.835], "atoms": 63, "thickness_between_outer_atoms_A": 22.8, "plane_at_the_interface_before_relaxing": "1 Si and 1 N"}, "electrode": {"bulk_lattice_lengths_A": [3.978, 3.978, 3.978], "atoms": 25, "thickness_between_outer_atoms_A": 9.6, "plane_at_the_interface_before_relaxing": "5 Al", "strain_in_the_plane": "−0.8% and −0.9%"}, "shortest_distance_across": "1.88 Å, from the electrode's Al to the film's N"}, "definitions": "The permittivity is along the film's normal. For a film of thickness t, 1/C per area is t/(ε ε₀) plus this one interface's inverse capacitance, and a capacitor's other interface adds its own. t counts from where the film would begin if all its atoms had the density of its middle, and each Å by which that plane is moved into the film adds 11.29/ε m²/F. A negative value only means that the film acts thinner than t. The added oxide thickness is the same quantity in Å of SiO₂. The electrode's imperfect screening is included. A small part of that, the Fermi level's rise within its bands, was worked out from its levels outside the program. Here t counts from 0.95 Å above the electrode's highest atom. Our DFT code's own output counts t from the input's dielectric_boundary, midway between the two sides, and lacks that small part, so it prints another value.", "with_relaxed_ions": {"method": "r²SCAN+rVV10, on 6×4 k-points with 0.15 eV of Gaussian smearing. A charged sheet over the film draws in 3×10¹² electrons per cm², and the values come from a straight line through the potential's change in the film. The ions relax in its field, at 0 K, with the film free along its normal and in shear but clamped in its plane. Constant forces cancel those that the first relaxation left.", "program": "Our DFT code (PAW, 500 eV)", "known_error": "The permittivity was a median of 4% from measurements at room temperature, on 39 crystals, but four of the five measured above 30 came out 18 to 110% too high. The inverse capacitance failed its check, and in trials on about 40 stacks a thicker film, a tighter relaxation or an electrode's finer k-mesh moved it by up to 0.8 m²/F, but for one that then fell into another structure.", "errors_from_the_lines_bend_and_any_leak_alone": {"permittivity": 0.01, "inverse_capacitance_m2_per_F": 0.05}, "static_permittivity": 5.12, "inverse_interface_capacitance_m2_per_F": -1.4, "added_oxide_thickness_A": -0.5}, "with_frozen_ions": {"method": "r²SCAN+rVV10, on 6×4 k-points with 0.15 eV of Gaussian smearing. A charged sheet over the film draws in 3×10¹² electrons per cm², and the values come from a straight line through the potential's change in the film. The ions are frozen.", "program": "Our DFT code (PAW, 500 eV)", "known_error": "The permittivity was 5% too high on average, against 36 measured crystals. This inverse capacitance wasn't compared with measurements. A k-mesh twice as fine moved it by up to 0.3 m²/F on ten electrodes. VASP repeated it within 0.5 on five of the six stacks that had a value in both codes.", "errors_from_the_lines_bend_and_any_leak_alone": {"permittivity": 0.004, "inverse_capacitance_m2_per_F": 0.07}, "electronic_permittivity": 2.89, "inverse_interface_capacitance_m2_per_F": -2.2, "added_oxide_thickness_A": -0.8}, "bulk_crystal": {"method": "The dielectric response of the film's bulk crystal in r²SCAN+rVV10, along the film's normal, at 0 K and in a fixed cell", "program": "our DFT code", "known_error": "Against measurements, the electronic value was 5% too high on average (41 crystals). The static one was a median of 5% off (43), but up to 60% too high where a mode is soft, and over three times too high in rutile.", "pressure_at_this_lattice_GPa": -0.2, "static_permittivity": 5.17, "electronic_permittivity": 2.85}, "structure": {"about": "As relaxed above. The first 63 atoms are the film's.", "cell_in_the_plane_A": [[4.835, 0.0], [2.418, 6.968]], "symbols": "N Si N C N Si N N Si N C N Si N N Si N C N Si N N Si N C N Si N N Si N C N Si N N Si N C N Si N N Si N C N Si N N Si N C N Si N N Si N C N Si N Al Al Al Al Al Al Al Al Al Al Al Al Al Al Al Al Al Al Al Al Al Al Al Al Al", "positions_A": "4.15 1.57 40.16; 2.66 1.21 39.69; 1.96 -0.29 39.80; 4.58 5.47 39.74; 4.71 4.29 39.69; 4.86 2.67 39.14; 1.71 2.36 38.86; 4.15 2.62 37.53; 2.47 3.00 37.42; 2.20 4.67 37.27; 7.08 5.83 36.91; 4.66 0.02 36.57; 4.89 1.69 36.28; 1.72 2.10 36.14; 4.15 2.13 34.78; 2.47 1.83 34.60; 2.15 0.25 34.08; 2.19 -0.96 34.15; 4.58 4.81 34.24; 4.89 3.23 33.68; 1.73 2.93 33.48; 4.14 3.00 32.13; 2.47 3.40 32.00; 2.23 5.07 31.77; 4.67 -0.74 31.43; 4.64 0.42 31.10; 4.89 2.09 30.87; 1.73 2.49 30.74; 4.15 2.57 29.39; 2.47 2.26 29.19; 2.17 0.69 28.63; 2.20 -0.51 28.74; 4.58 5.25 28.85; 4.89 3.68 28.29; 1.73 3.37 28.09; 4.14 3.45 26.74; 2.47 3.85 26.61; 2.23 5.52 26.38; 4.67 -0.29 26.04; 4.64 0.87 25.70; 4.89 2.53 25.48; 1.73 2.93 25.35; 4.15 3.02 24.00; 2.47 2.71 23.80; 2.17 1.14 23.23; 2.20 -0.06 23.34; 4.58 5.70 23.44; 4.89 4.12 22.89; 1.73 3.83 22.71; 4.14 3.88 21.35; 2.47 4.29 21.22; 2.25 5.97 20.98; 4.67 0.15 20.63; 4.62 1.30 20.26; 4.88 2.98 20.07; 1.73 3.36 19.97; 4.14 3.52 18.60; 2.46 3.21 18.41; 2.16 1.57 17.79; 2.33 0.43 18.26; 4.86 6.24 18.55; 4.92 4.73 17.59; 1.71 4.24 17.32; 3.51 6.91 6.00; 6.74 6.92 8.33; 5.14 1.34 10.66; 3.55 6.95 12.95; 6.77 6.96 15.20; 3.51 1.34 6.00; 1.90 1.35 8.33; 2.72 2.74 10.64; 3.52 1.34 12.94; 1.93 1.37 15.64; 3.51 4.13 6.00; 1.90 4.13 8.33; 2.72 5.52 10.64; 3.52 4.16 12.98; 1.96 4.14 15.45; 1.10 2.73 6.00; 4.32 2.74 8.33; 5.13 4.13 10.66; 1.14 2.74 13.00; 4.32 2.69 15.16; 5.93 5.52 6.00; 4.32 5.53 8.33; 5.14 6.91 10.63; 5.94 5.50 13.01; 4.30 5.57 15.30"}, "run_times": ["structure search with the learned potential PET-MAD and D3 (88 atoms): 336 s on 16 vCPUs (AMD EPYC).", "r²SCAN+rVV10 relaxation of the stack in our DFT code (88 atoms): 252 s on 16 vCPUs (AMD EPYC).", "r²SCAN+rVV10 gating of the stack with frozen ions in our DFT code (88 atoms): 220 s on 16 vCPUs (AMD EPYC).", "r²SCAN+rVV10 gating of the stack with relaxed ions in our DFT code (88 atoms): 1,321 s on 16 vCPUs (AMD EPYC).", "r²SCAN+rVV10 dielectric response of the bulk crystal in our DFT code (14 atoms): 118 s on 16 vCPUs (AMD EPYC)."]}